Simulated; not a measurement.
{"formula": "NiIr3", "space_group": "I4/mmm", "property": "orbital make-up of the electronic states", "method": {"name": "r²SCAN, with Löwdin's projections of the states", "program": "our DFT code", "known_error": "In our tests on 61 crystals, our DFT code and VASP agreed within 0.05 eV on a centre and 1 point on a share nine times in ten, but another choice of orbitals often changes a share by 10 to 60% of itself, and typically moves a centre by 0.1 eV, or by 0.3 for an early metal's d and 0.7 for a metal's p."}, "notes": ["Our DFT code projects the states on free atoms' orbitals, made orthogonal by Löwdin's method, and our own script averages over energy, so counts and shares are approximate.", "A shell's centre is the mean energy of the middle 80% of its filled states, over all its element's atoms, and its marks are the means around their 10% and 90% points. Its count includes its share of the bonds, so a formally empty shell has one too.", "Energies are from the Fermi level, and states are counted down to −12 eV. A shell may have gaps between its marks, so its centre is a mean and needn't be a level. Weight in a distant band can pull a mark far out, and the centre too.", "Densities of states are of both spins, and are converged to about 5%, except beside narrow peaks and in dips. Those at the Fermi level are averaged over about 0.1 eV, so beside a steep edge they take in its tail.", "The rest of the states lies in shells that aren't named, such as most elements' outer s, or in no orbital, as between the atoms. Most metals' empty p shells aren't projected on, so their neighbours' counts and shares take in part of that weight.", "These states are calculated without spin–orbit coupling, which would split Ir 5d.", "The remaining notes are on the crystal's structure and ground state.", "r²SCAN can give a metal moments that are too large, or that the real one lacks, and can choose the wrong order."], "caution": "The crystal's structure or ground state is in some doubt; see the notes after the results.", "structure": {"cell": {"a": 3.771, "c": 15.174}, "sites": [["Ni", "4e", 0, 0, 0.1224], ["Ir", "4c", 0, 0.5, 0], ["Ir", "4d", 0, 0.5, 0.25], ["Ir", "4e", 0, 0, 0.3735]], "relaxed_in": "r²SCAN", "starting_structure": "a calculated one from the Alexandria database"}, "values": {"filled_shells": {"Ni 3d": {"electrons_per_atom": 8.7, "centre_eV": -2.38, "lower_mark_eV": -4.7, "upper_mark_eV": -0.7}, "Ir 5d": {"electrons_per_atom": 7.9, "centre_eV": -3.74, "lower_mark_eV": -6.5, "upper_mark_eV": -0.8}}, "states_at_the_fermi_level_per_eV_per_atom": 0.88, "mean_states_per_eV_per_atom_in_ranges_from_the_fermi_level": {"−1.5 to 0 eV": 1.22, "−0.3 to 0 eV": 0.98, "0 to 0.3 eV": 0.96, "0 to 1.5 eV": 0.89}, "shares_at_the_fermi_level_percent": {"Ir 5d": 72, "Ni 3d": 21, "the rest": 7}, "states_at_the_fermi_level_per_eV_per_atom_of_its_element": {"Ni 3d": 0.75, "Ir 5d": 0.84}}, "ground_state": {"method": "r²SCAN", "program": "our DFT code", "energy_above_hull_meV_per_atom": 58, "magnetic_order": "ferromagnetic"}, "notes_on_the_results": {"notes": ["Within 1.5 eV of the Fermi level the density of states, per eV and atom and averaged over about 0.1 eV, is highest (1.41) at −1.40 eV. Within 1.5 eV of the Fermi level it is lowest (0.58) at the upper end of that range.", "The remaining notes are on the crystal's structure and ground state.", "Another structure of this formula, one from the Materials Project in space group I4/mmm too but with its atoms arranged differently, lies 39 meV per atom below the crystal."]}, "run_times": {"this_property": ["Our DFT code, r²SCAN single point with density of states (8 atoms, 10×10×10 k-mesh, 18×18×18 k-mesh for the density of states, spin-polarised): 54 s on 16 vCPUs (Intel Xeon)."]}}